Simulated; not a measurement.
{"formula": "KZnP3O9", "space_group": "R3", "property": "band gap", "method": {"name": "HSE06, without phonons or spin–orbit coupling, but for the values that name the coupling", "program": "dft"}, "notes": ["HSE06's band edges were sought on its k-mesh, at points where the ground state's bands lie at or near their edges, and where its own levels pointed to a narrower gap. So a place that symmetry doesn't fix is usually taken from those bands, and is only rough.", "Coordinates of k are in the reciprocal axes of the conventional cell."], "caution": "The crystal's structure or ground state is in some doubt; see the notes after the results.", "structure": {"cell": {"a": 10.177, "c": 6.972}, "sites": [["K", "3a", 0, 0, 0], ["Zn", "3a", 0, 0, 0.492], ["P", "9b", 0.1047, 0.3435, 0.36], ["O", "9b", 0.0534, 0.3512, 0.5749], ["O", "9b", 0.0772, 0.1888, 0.3153], ["O", "9b", 0.189, 0.1144, 0.6696]], "relaxed_in": "r²SCAN", "starting_structure": "a calculated one from the Open Quantum Materials Database"}, "values": {"band_gap_eV": 7.1, "gap_type": "indirect", "valence_top_at": "near zone-boundary point k = (1, 0, 0)", "conduction_bottom_at": "Γ", "least_direct_gap_eV": 7.23, "least_direct_gap_at": "Γ", "band_gap_with_spin_orbit_eV": 7.1}, "ground_state": {"method": "r²SCAN", "program": "dft", "energy_above_hull_meV_per_atom": 0, "band_gap_eV": 5.83, "magnetic_order": "none"}, "notes_on_the_results": {"notes": ["Spin–orbit coupling doesn't change the gap in r²SCAN on this structure, and so is taken not to change HSE06's.", "The remaining notes are on the crystal's structure and ground state.", "Learned potentials relaxed some other structures of this formula and put them higher, and DFT didn't calculate them, so one may still be lower."], "on_the_method": {"known_error": "In our tests on 19 crystals other than halides to which it gave over 6 eV, HSE06 missed the measured gap, mostly an edge of absorption, by 0.65 eV on average, and was usually too narrow."}}, "run_times": {"this_property": ["HSE06 single point with band energies (14 atoms, 3×3×3 k-mesh, bands at 3 k-points): 24 s on 16 vCPUs (Intel Xeon).", "r²SCAN+SOC single point with band energies (14 atoms, 54 k-points, with a search for the band edges over many further k-points): 25 s on 16 vCPUs (Intel Xeon).", "Together these used 13 vCPU-minutes.", "Of these, the runs added for a study of the band edges with spin–orbit coupling (methods run: r²SCAN+SOC) used 6.7 vCPU-minutes.", "A calculation may also rest on runs that weren't added for it."]}}